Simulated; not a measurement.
{"formula": "Sr3FeScO6", "space_group": "R-3c", "property": "lattice thermal conductivity", "of": {"temperature_K": 300}, "method": {"name": "the phonons' Boltzmann equation with three-phonon, four-phonon and isotope scattering but none by spins, and wave-like tunnelling between branches, on forces from r²SCAN+U", "program": "The DFT code, phono3py 4.13 and FourPhonon 1.3, with our own scripts for the force constants", "known_error": "In our test of r²SCAN near 300 K on 44 crystals that are bonded in three dimensions, it lay typically 13% above single crystals' measured values and 50% above polycrystals', and one in ten was off by a factor of 2. None of those was a metal or a magnet, or held hydrogen."}, "notes": ["The crystal is taken as perfectly ordered, and any mixing of its elements on one kind of site, as in a solid solution, would usually lower the conductivity, and greatly if their masses differ widely.", "The conductivity is a mean over directions, for the perfect lattice as it is at 0 K, whether or not that survives to this temperature.", "The force constants were fitted to the forces in 32 randomly displaced supercells, with Born charges found by perturbation theory with PBEsol+U, on the crystal as relaxed in that, with a U of 3.5 eV on Fe.", "The strongest bonds set the cubic forces' share, which says little of a loosely held atom.", "The carriers' medians are weighted by the heat that each mode carries, and that of the free path needn't be the product of the other two. These medians follow whichever modes still carry the heat, so more scattering can raise them.", "The carriers' speed along a direction is only its part that way, and the figures that name no direction are of the mean.", "Branches are counted from the lowest at each wavevector.", "The phonons' mesh has 375 wavevectors, and a listed mode's share of the heat is that of all its equivalent wavevectors together. The modes nearest Γ also stand for the longer waves that the mesh misses, so their shares, and those of the lowest frequencies, depend on the mesh.", "Tunnelling between branches is in the conductivity, and is left out of the shares of the heat and of the medians.", "The heat capacity and the diffusivity too are the vibrations' alone.", "Wavevectors q are in the reciprocal axes of the conventional cell.", "The remaining notes are on the crystal's structure and ground state.", "In our tests on oxides, the gap in r²SCAN with a U missed measured ones by 0.5 eV on average, and was about as often too wide as too narrow.", "r²SCAN+U can choose the wrong magnetic order, or give one to a crystal that really has none."], "values": {"conductivity_W_per_m_K": 6.0, "conductivity_by_axis_W_per_m_K": {"a": 4.3, "b": 4.3, "c": 9.3}, "isotopically_pure_conductivity_W_per_m_K": 6.0, "conductivity_in_100_nm_grains_W_per_m_K": 4.7, "conductivity_by_axis_within_one_100_nm_grain_W_per_m_K": {"a": 3.1, "b": 3.1, "c": 7.7}, "frequency_below_which_heat_is_carried_in_100_nm_grains_cm-1": {"50%": 99, "90%": 335}, "percent_of_heat_by_the_lowest_three_branches_in_100_nm_grains": 51, "lattice_thermal_diffusivity_mm2_per_s": 2.4, "isochoric_heat_capacity_MJ_per_m3_K": 2.52, "heat_carriers": {"median_free_path_nm": 20, "median_speed_km_per_s": 3.3, "median_lifetime_ps": 5.4, "percent_of_heat_capacity_that_carries_half_the_heat": 1.3}, "heat_carriers_along_the_best_direction": {"median_speed_km_per_s": 3.2, "median_lifetime_ps": 2.8, "percent_of_heat_capacity_that_carries_half_the_heat": 2.0}, "heat_carriers_along_the_worst_direction": {"median_speed_km_per_s": 2.6, "median_lifetime_ps": 8.7, "percent_of_heat_capacity_that_carries_half_the_heat": 0.39}, "frequency_below_which_heat_is_carried_cm-1": {"50%": 81, "90%": 308}, "percent_of_heat_by_frequency_cm-1": {"0 to 50": 23, "50 to 100": 39, "100 to 150": 8, "150 to 200": 6, "200 to 250": 4, "250 to 300": 8, "300 to 350": 5, "350 to 400": 4, "over 400": 2}, "percent_of_heat_by_branch": {"1": 19, "2": 23, "3": 20, "4": 2, "5": 1, "6": 1, "7 to 66": 35}, "modes_that_carry_the_most_heat": [{"branch": 3, "at": "q = (1/5, 0, 0)", "equivalent_wavevectors": 6, "frequency_cm-1": 50, "speed_km_per_s": 6.2, "lifetime_ps": 18, "percent_of_heat": 5.4}, {"branch": 1, "at": "q = (1/5, 0, 0)", "equivalent_wavevectors": 6, "frequency_cm-1": 26, "speed_km_per_s": 3.2, "lifetime_ps": 37, "percent_of_heat": 3.1}, {"branch": 2, "at": "q = (1/5, 0, 1/5)", "equivalent_wavevectors": 6, "frequency_cm-1": 43, "speed_km_per_s": 4.2, "lifetime_ps": 24, "percent_of_heat": 2.7}, {"branch": 2, "at": "q = (1/5, 0, 0)", "equivalent_wavevectors": 6, "frequency_cm-1": 28, "speed_km_per_s": 3.6, "lifetime_ps": 25, "percent_of_heat": 2.7}, {"branch": 2, "at": "q = (0, 1/5, 1/5)", "equivalent_wavevectors": 6, "frequency_cm-1": 43, "speed_km_per_s": 4.1, "lifetime_ps": 23, "percent_of_heat": 2.5}, {"branch": 3, "at": "q = (0, 1/5, 1/5)", "equivalent_wavevectors": 6, "frequency_cm-1": 59, "speed_km_per_s": 5.7, "lifetime_ps": 12, "percent_of_heat": 2.5}, {"branch": 3, "at": "q = (1/5, 0, 1/5)", "equivalent_wavevectors": 6, "frequency_cm-1": 62, "speed_km_per_s": 5.7, "lifetime_ps": 11, "percent_of_heat": 2.4}, {"branch": 3, "at": "q = (0, 0, 1/5)", "equivalent_wavevectors": 2, "frequency_cm-1": 45, "speed_km_per_s": 7.0, "lifetime_ps": 23, "percent_of_heat": 2.4}], "heat_capacity_weighted_anharmonic_linewidth_percent_of_frequency": 2.5, "cubic_forces_at_classical_thermal_displacements_percent_of_harmonic": 14, "four_phonon_percent_of_heat_carrying_phonons_scattering": 7, "tunnelling_percent_of_conductivity": 12}, "structure": {"cell": {"a": 9.741, "c": 10.996}, "sites": [["Sr", "18e", 0.3661, 0, 0.25], ["Fe", "6b", 0, 0, 0], ["Sc", "6a", 0, 0, 0.25], ["O", "36f", 0.02, 0.1714, 0.3828]], "relaxed_in": "r²SCAN+U (U = 2.5 eV on Fe)", "starting_structure": "a guess, made by putting other elements into another crystal's structure, and relaxing or resizing it with learned potentials"}, "ground_state": {"method": "r²SCAN+U", "program": "dft", "energy_above_hull_meV_per_atom": 11, "magnetic_order": "antiferromagnetic"}, "notes_on_the_results": {"notes": ["The forces are those of the antiferromagnetic state that was calculated, at 0 K. Its spins then have less symmetry than the crystal, so the fit averages the force constants over their domains, and misses the harmonic forces by 0.2%. Heat that the spins carry is left out, and so is their scattering of phonons. That scattering would lower the lattice's part, above all where the spins are disordered. In our test at 300 K, MnF₂, MnO and MnTe, and NiO and Fe₂O₃ with a U, came out at 0.7 to 1.4 times their measured conductivities, but Cr₂O₃ at 3.4 times.", "The conductivity would be 7% higher without four-phonon scattering, and unchanged in the relaxation-time approximation.", "Our own correction for the longest sound waves, which phono3py's mesh samples poorly, gives 11% of the conductivity.", "The grains' walls are taken to scatter every phonon. The conductivity in grains includes 0.75 W/(m K) of tunnelling, which was calculated again with the walls' scattering added to the modes' widths. The values by axis within one grain include tunnelling.", "Tunnelling isn't calculated again for the mean values without four-phonon scattering and with one isotope of each element, but is held at 0.75 W/(m K).", "By the fitted force constants, the lowest optical mode at Γ is 114 cm⁻¹, with 98% of its kinetic energy on Sr; and the lowest mode of the waves that double the cell, at q = (1/2, 0, 1/2), is 78 cm⁻¹, moving the atoms mostly perpendicular to c, with 64% of its kinetic energy on Sr, 16% on O and 11% on Fe. A mode can be low because its atoms are heavy, so these shares needn't show which atom is held most loosely.", "A separate calculation of its harmonic spectrum, by frozen waves, found no imaginary mode at its own wavevectors."]}, "run_times": {"this_property": ["Drawing of randomly displaced supercells: 4 s on 4 vCPUs (AMD EPYC).", "r²SCAN+U single point, 36 runs (spin-polarised): from 29 s (220 atoms, 1 k-point) to 2.7 min (220 atoms, 4 k-points) on 16 vCPUs (AMD EPYC), summing to 42 min.", "PBEsol+U single point (44 atoms, 3×3×3 k-mesh, spin-polarised): 65 s on 4 vCPUs (AMD EPYC).", "PBEsol+U single point (44 atoms, 4×4×4 k-mesh, spin-polarised): 35 s on 16 vCPUs (AMD EPYC).", "PBEsol+U relaxation (44 atoms, 3×3×3 k-mesh, spin-polarised, 6 steps): 33 s on 16 vCPUs (AMD EPYC).", "PBEsol+U single point with band energies, 2 runs (44 atoms, 4×4×4 k-mesh, spin-polarised): 46 s (bands at 13 k-points) and 70 s (bands at 28 k-points) on 16 vCPUs (AMD EPYC).", "PBEsol+U DFPT permittivity and Born charges with their ground state (44 atoms, 3×3×3 k-mesh, further k-points of its own for the field's response, spin-polarised): 2.3 min on 16 vCPUs (AMD EPYC).", "phono3py and FourPhonon, phonon Boltzmann transport with three-phonon scattering and randomly sampled four-phonon processes, after a fit of force constants to given forces (22 atoms, 375 three-phonon q-points): 5.3 min on 16 vCPUs (Intel Xeon).", "Together these used 14 vCPU-hours."]}}